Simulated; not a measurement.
{"formula": "AgF2", "space_group": "Immm", "property": "relaxed structure and formation energy", "method": {"name": "r²SCAN+rVV10", "program": "dft", "known_error": "On crystals of molecules or chains in our tests, it missed measured formation enthalpies by 0.07 eV per atom and volumes by 3% on average; but in 131 F-rich crystals, r²SCAN+rVV10, mostly without a U, made every volume smaller than the measured one, by 6% on average. Its competing phases and elements may have used any of our builds. Put on one zero, their energies agreed within 0.13 meV per atom in nine of ten, but about one magnetic run in fifty ended in another state."}, "notes": ["The hull is built from a list of measured and predicted phases of these elements, in the same method. Most of those were relaxed by a learned potential and then loosely by DFT, which in a few left the potential's cell as it was.", "In our tests the cohesive energies of 22 transition metals missed by 0.4 eV per atom on average, and a compound carries its elements' errors in proportion.", "The formation energy is relative to fcc Ag and F₂ molecules.", "Its gap is called direct or indirect in the zone of the magnetic cell, which is twice as large as the crystal's primitive cell and folds its bands.", "Without a U, the gap in r²SCAN+rVV10 of a compound with moments on an open d shell can be several times too narrow.", "r²SCAN+rVV10 can choose the wrong magnetic order, or give one to a crystal that really has none."], "caution": "Some of these results are doubtful; see the notes after them.", "values": {"formation_energy_eV_per_atom": -1.294, "energy_above_hull_meV_per_atom": 49, "cohesive_energy_eV_per_atom": 2.94, "band_gap_eV": 0.88, "gap_is_direct": false, "least_direct_gap_eV": 1.11, "density_g_per_cm3": 5.93, "volume_Å3_per_atom": 13.6, "magnetic_order": "antiferromagnetic", "kind_of_order_is_decided_in_this_method": true, "net_moment_μB_per_formula_unit": 0.0, "dimensions_of_bonding": 1, "is_polar": false, "nearest_neighbours_Å": {"Ag–F": 2.12}, "neighbours": {"Ag": "8 F (4 at 2.12 and 4 at 2.65 Å) [distorted AgF₈ cube]", "F": "4 Ag (2 at 2.12 and 2 at 2.65 Å, the nearest two 104° apart)"}, "shortest_distances_of_other_pairs_Å": {"Ag–Ag": 3.34}, "lowest_mixture_of_other_formulas": [{"formula": "Ag3F5", "space_group": "C2/m", "share_of_atoms": 0.533, "formation_energy_eV_per_atom": -1.277, "structure_is_from": "Alexandria"}, {"formula": "Ag2F5", "space_group": "P-1", "share_of_atoms": 0.467, "formation_energy_eV_per_atom": -1.27, "structure_is_from": "the Materials Project"}], "energy_above_that_mixture_meV_per_atom": -21}, "measured": ["Measured on AgF2 (alpha-AgF2, Pbca): band gap 2.2 eV (ceramic, spectroscopic ellipsometry).", "Measured on AgF2 (Pbca): density 5.942 g/cm³ (293 K).", "Measured on AgF2 (orthorhombic, Pbca): density 5.942 g/cm³.", "Measured on AgF2 (Pbca): formation enthalpy -370 kJ/mol (298 K).", "Measured on AgF2 (Pbca): formation enthalpy -86 kcal/mol (298 K).", "Measured on AgF2 (Pbca): formation enthalpy -354 kJ/mol, or -1.22 eV/atom (298.15 K).", "Measured on AgF2 (Pbca): volume 13.80 Å³/atom (diffraction)."], "structure": {"cell": {"a": 3.343, "b": 4.47, "c": 5.463}, "sites": [["Ag", "2a", 0, 0, 0], ["F", "4j", 0.5, 0, 0.2395]], "relaxed_in": "r²SCAN+rVV10", "before_relaxation": {"source": "a calculated one from the Open Quantum Materials Database", "space_group": "C2/m", "cell": {"a": 6.662, "b": 3.408, "c": 4.487, "beta": 127.97}, "sites": [["Ag", "2a", 0, 0, 0], ["F", "4i", 0.2582, 0, 0.7511]]}}, "notes_on_the_results": {"notes": ["DFT reaches this structure both by itself and after a learned potential has taken the relaxation's first steps. No distortion of lower symmetry was looked for, except any that an order of spins or orbitals brings, so the crystal may be unstable against one.", "The crystal's relaxation began in space group C2/m with 3 atoms in the primitive cell, and ended within 0.03 Å of the higher symmetry of space group Immm.", "Through its 8 F, Ag shares edges with 12 Ag.", "The strongest bonds, judged by their lengths, form chains, and the shortest contact between those is Ag–F at 2.65 Å.", "The crystal lies 49 meV per atom above another structure of this formula, a measured one (COD 1509321) in space group Pbca. That structure has a formation energy of −1.343 eV per atom and 13.6 Å³ per atom, and is listed with 12 atoms in its primitive cell. On its own mesh of k-points, that structure's gap is 0.7 eV in r²SCAN+rVV10 (a full calculation may find another magnetic order, and a gap that differs by about 1 eV).", "Against the structure on which the magnetic orders were first compared, the lowest one's relaxation strains the crystal by up to 2.1% and shifts atoms by up to 0.04 Å."]}, "run_times": {"relaxation_and_ground_state": ["The learned potential PET-MAD, first guess at the structure, which DFT may not use (3 atoms): 20 s on 4 vCPUs (Intel Xeon).", "r²SCAN+rVV10 single point, 16 runs: from 8 s (3 atoms, 576 k-points, light settings) to 25 s (3 atoms, 1,080 k-points, spin-polarised) on 4 vCPUs (Intel Xeon), summing to 3.7 min.", "r²SCAN+rVV10 single point, 2 runs (12 atoms, spin-polarised, light settings): 9 s (192 k-points) and 9 s (160 k-points) on 16 vCPUs (Intel Xeon).", "r²SCAN+rVV10 relaxation, 9 runs: from 6 s (3 atoms, 1,008 k-points, spin-polarised, 2 steps) to 22 s (6 atoms, 280 k-points, spin-polarised, 8 steps) on 16 vCPUs (Intel Xeon), summing to 1.8 min.", "r²SCAN+rVV10 relaxation, 3 runs (3 atoms): from 8 s (240 k-points, spin-polarised, 2 steps) to 23 s (480 k-points, 8 steps) on 4 vCPUs (Intel Xeon), summing to 50 s.", "r²SCAN+rVV10 single point with band energies, 2 runs (6 atoms, 576 k-points, spin-polarised): 14 s (bands at 36 k-points) and 15 s (bands at 399 k-points) on 16 vCPUs (Intel Xeon).", "Together these used 61 vCPU-minutes."]}}